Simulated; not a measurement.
{"formula": "Sr2CaMg2", "space_group": "P4/mbm", "property": "optical response and colour of a metal", "method": {"name": "r²SCAN", "program": "dft", "known_error": "In our tests on 21 metals, its reflectance near 633 nm missed the measured one by 4 percentage points in the median, but by 19 to 28 in copper, TiN and AuAl₂, and in an earlier test by 38 in VN."}, "notes": ["The spectrum is that of independent particles, without local fields or spin–orbit coupling. The free electrons' damping isn't calculated, but taken as 0.1 eV. The transitions between bands are smeared by 0.1 eV, and their lifetimes, which would smooth peaks and dips, are left out.", "A reflectance is a flat surface's at normal incidence, and the colour is that of its mirror reflection in daylight. They and ε are means over polarisations. The film is free-standing and has that mean ε, and the sunlight is AM1.5G. The sphere is far smaller than the wavelength, and a value for a range is a mean over photon energy.", "The lowest plasmon is taken as the first energy at which ε₁ rises through zero with an ε₂ under 2, or under 5 if that zero is sharp. The strongest peak of energy loss can lie far higher. Over 8 eV ε₁ often grazes zero, so the plasmon can be many eV wide, and another zero could have counted. Its energy hasn't been tested against measurement."], "values": {"unscreened_plasma_energy_of_free_electrons_eV": 3.94, "least_unscreened_plasma_energy_over_polarisations_eV": 3.78, "polarisation_of_plasmon_and_onset": "along c", "lowest_plasmon_eV": 8.94, "interband_onset_eV": null, "reflectance_percent": {"450 nm": 67, "550 nm": 79, "633 nm": 82, "650 nm": 83}, "permittivity_at_633_nm": {"ε1": -9.5, "ε2": 3.3}, "interband_ε2": {"0.5 eV": 79, "0.75 eV": 32, "1 eV": 21, "1.25 eV": 11, "1.5 eV": 6.7, "2 eV": 3.0, "3 eV": 2.0, "5 eV": 2.6}, "plasmonic_quality_−ε1/ε2_at_633_nm": 2.9, "colour_CIELAB": {"L*": 91, "a*": -1, "b*": 10, "C*": 10}, "sunlight_absorbed_by_an_opaque_piece_percent": 21, "daylight_through_a_10_nm_film_percent": 66, "width_of_hyperbolic_range_eV": 0.0, "absorption_of_a_small_sphere_in_water_um2_per_um3": {"400 to 700 nm": 79, "700 to 1350 nm": 3.8}, "mean_interband_ε2_from_800_to_2500_nm": 24}, "structure": {"cell": {"a": 9.056, "c": 4.937}, "sites": [["Sr", "4g", 0.1716, 0.6716, 0], ["Ca", "2b", 0, 0, 0.5], ["Mg", "4h", 0.3776, 0.8776, 0.5]], "relaxed_in": "r²SCAN", "starting_structure": "a calculated one from the Alexandria database"}, "ground_state": {"method": "r²SCAN", "program": "dft", "energy_above_hull_meV_per_atom": 71, "magnetic_order": "none"}, "notes_on_the_results": {"notes": ["The free electrons' plasma energy is 3.94 eV (3.8 across c and 4.2 along c). The plasmon is given for light polarised along c, where the crystal conducts best. With the transitions between bands, the lowest plasmon lies at 8.94 eV, where that polarisation's ε₁ rises through zero and ε₂, with the free electrons' part, is 0.16.", "Up to 8 eV, the mean ε₂ of the transitions between bands has a local peak of 2.7 at 5.0 eV. For light polarised along c, the ε₂ of the transitions between bands is already over 1 at 0.3 eV, the lowest energy that is looked at, so no onset is given. A clear window, in which it stays under 1 just above the plasmon, is looked for only where the plasmon lies under 5 eV.", "At 633 nm, depending on the polarisation, it reflects 85% across c and 76% along c, a contrast of 9 points.", "Between 0.5 and 5 eV, a small sphere of it in water absorbs with its most prominent peak at 2.75 eV, where its cross-section for each volume is 167 μm² per μm³ and ε is −3.5 + 1.5i for the polarisation that absorbs most. The sphere's plasmon needs ε₁ near −3.5 and a small ε₂."]}, "run_times": {"this_property": ["r²SCAN single point with independent-particle optics (10 atoms, 160 k-points, 80-point k-mesh for the optics, 189 bands, k·p interpolation between the k-points): 65 s on 4 vCPUs (AMD EPYC)."]}}